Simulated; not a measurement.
{"formula": "Cu2ZnSiS4", "space_group": "Pc", "property": "barrier to an ion's migration", "of": {"ion": "Cu", "charge": 1, "mechanism": "interstitial", "path": "the easiest"}, "method": {"name": "r²SCAN in a supercell, on paths from nudged elastic bands in the learned potential PET-MAD", "program": "The DFT code, with UPET 0.3.1 and ASE 3.30 for the paths", "known_error": "For insulators' own interstitials we have compared only four barriers with measurements, and plain r²SCAN was 0.2 to 0.4 eV too low for F in three fluorites, and 0.06 for Ag in AgBr."}, "notes": ["The barrier is the least energy, above the lowest form of one isolated interstitial, at which the hops that were found join into an endless path. The energy to make the interstitial, its binding to other defects, and zero-point motion are left out.", "The supercell has 64 atoms and repeats every 11.5 Å, with the crystal's lattice held. The interstitial is made by adding Cu⁺, against a uniform background charge, so no polaron goes with it.", "The potential's own figures, the hops' lengths, the neighbours at the saddle and the size corrections come from structures that the learned potential PET-MAD relaxed and DFT didn't. The potential was trained on r²SCAN, and has no notion of charge.", "Each energy has its own size correction, for the strain between the defect and its periodic copies, which the potential finds in a cell of 256 atoms.", "The limiting hop is that of DFT's path, and needn't be the one that sets the potential's own barrier.", "An element's sites are numbered in the order in which the structure lists them.", "The search follows a limited number of forms and hops, and can miss a lower path.", "Fixed settings of the search for hops, unless a run says otherwise: BFGS relaxes the defect's forms to 0.015 eV/Å or for 150 steps, whichever comes first. Each hop is first relaxed halfway along, in up to 5 of the roomiest ways past the atoms in between. Only hops that may bear on a barrier, and a few more, get a band, by one of those ways. Another way gets one only if its middle lies below that band's top, so a lower way can be missed. A band starts with 5 to 9 images between its ends, and has springs of 1 eV/Å² and the improved tangent. FIRE moves it to 0.3 eV/Å or for 25 steps, and then, with its top image climbing and looser limits for the others, to 0.04 eV/Å or for 80 steps. A band that passes a resting place is split there. A top image that hasn't settled is then moved on its own, by BFGS. A hop is given up if its ends relax to other places, if over 0.12 eV/Å is left on its top image, or if an atom jumps over 2.2 Å between images. In a larger cell BFGS relaxes each form and saddle to 0.01 eV/Å or for 110 steps, with a saddle kept from moving along its unstable mode, or along its band if none is found. It counts as lost there if its fastest atom's distance to one of its 4 nearest neighbours changes by over 0.3 Å. Any band still running 120 minutes into the search is stopped, and so is any relaxation at 180 minutes.", "Fixed settings of the denser bands in PET-MAD: up to 12 hops that still have no saddle, and may decide the easiest path or the barrier that was asked for, get such bands from two starts, and keep the lower. Those have 7 to 35 images between their ends, whatever number the run has set, and springs of 5 eV/Å². FIRE moves them whole for up to 250 steps, and only then do their top images climb, by BFGS. They are given up 220 minutes into the search, and in this potential the search's other two limits on time are 180 minutes longer than usual.", "Fixed settings of DFT's correction of a hop: it takes up to 10 quasi-Newton steps, which start from the potential's force constants and move no atom over 0.2 Å. They end once the next is predicted to change the energy by under 0.02 eV, or 0.06 after the last that is allowed, and that change is added. A saddle whose first forces reach 0.15 eV/Å (rms) is also tested by a step off it, if any step is left.", "The remaining notes are on the crystal's structure and ground state.", "r²SCAN puts Cu's and Ag's filled d levels too high, so such a compound's gap is typically 0.6 to 1.1 eV too narrow, and can close."], "caution": "Some of these results are doubtful; see the notes after them.", "structure": {"cell": {"a": 6.112, "b": 6.368, "c": 9.575, "beta": 129.64}, "sites": [["Cu", "2a", 0, 0.1542, 0], ["Cu", "2a", 0.2458, 0.329, 0.7508], ["Zn", "2a", 0.747, 0.3254, 0.2467], ["Si", "2a", 0.5033, 0.1732, 0.499], ["S", "2a", 0.1566, 0.175, 0.5034], ["S", "2a", 0.3762, 0.3297, 0.2586], ["S", "2a", 0.6209, 0.1424, 0.9947], ["S", "2a", 0.8625, 0.3263, 0.7397]], "relaxed_in": "r²SCAN", "starting_structure": "a calculated one from the Materials Project"}, "values": {"barrier_eV": 0.19, "path_crosses_the_crystal": "along [201]", "hops_calculated_in_DFT": [{"between": "form B and form D", "atoms_move_by_Å": [2.17, 2.09], "saddle_above_the_lowest_form_eV": 0.17}, {"between": "form B and form D", "atoms_move_by_Å": [4.34, 2.09], "saddle_above_the_lowest_form_eV": 0.19}, {"between": "form D and form A", "atoms_move_by_Å": [3.05, 1.81], "saddle_above_the_lowest_form_eV": 0.21}, {"between": "form C and form D", "atoms_move_by_Å": [2.84, 0.92], "saddle_above_the_lowest_form_eV": 0.22}, {"between": "form C and form A", "atoms_move_by_Å": [2.22, 1.79], "saddle_above_the_lowest_form_eV": 0.22}, {"between": "form A and form A", "atoms_move_by_Å": [3.05, 2.13], "saddle_above_the_lowest_form_eV": 0.25}], "energy_above_the_lowest_form_eV": {"form B": 0.0, "form C": 0.01, "form D": 0.05, "form A": 0.06}, "neighbours_of_the_ion_that_moves_farthest": {"at_the_limiting_saddle": "3 S at 2.29 to 2.51 Å and 2 Zn at 2.70 to 3.04 Å", "nearest_other_atom_there": "Cu at 2.39 Å", "nearest_S_there_had_they_not_moved": "2.24 to 2.47 Å", "nearest_S_when_it_is_on_its_lattice_site": "4 at 2.29 Å"}, "size_correction_in_the_barrier_eV": 0.01, "by_the_learned_potential_alone": {"barrier_eV": 0.23, "energies_along_the_limiting_hop_without_size_correction_eV": [0.0, 0.07, 0.2, 0.2, 0.28, 0.17, 0.19, 0.13, 0.07], "limiting_hop_bows_by_Å": 1.0}}, "ground_state": {"method": "r²SCAN", "program": "dft", "energy_above_hull_meV_per_atom": 0, "magnetic_order": "none"}, "notes_on_the_results": {"notes": ["As the potential relaxes it, without DFT, the interstitial can rest in several forms. Form A is at (0.97, 0.03, 0.78), with 3 S at 2.21 to 2.43 Å, 1 Zn at 2.66 Å, 2 Si at 2.72 to 2.93 Å and 2 Cu at 2.53 to 2.66 Å. Form B, which is 0.01 eV lower, is at (0.17, 0.13, 0.89), with 3 S at 2.18 to 2.33 Å, 1 Si at 2.62 Å and 2 Cu at 2.46 to 2.50 Å. Form C, which is 0.01 eV lower, is a pair of Cu atoms 2.43 Å apart, in place of one on a site of Cu1. Form D, which is 0.04 eV higher, is at (0.64, 0.24, 0.81), with 2 S at 2.16 Å, 1 more S at 2.60 Å, 1 Si at 2.74 Å and 2 Cu at 2.46 Å.", "For the lowest interstitial, the limiting saddle and 1 of the other forms, DFT's energy is that of a structure which the potential relaxed and DFT didn't, since DFT's forces on it were already small. The search sought no hop to a further resting place, which the potential alone puts 0.11 eV above the lowest form in the cell of 64 atoms. That is below the potential's own top for the 0.19 eV hop, so a path by way of it might be lower.", "On the potential's interstitial and saddle, r²SCAN found forces of 0.05 eV/Å (rms), for which the change from relaxing, under 0.02 eV, was only estimated.", "Of 40 candidate hops, the potential has a finished band for 35. With no correction for the cell's size, it has the limiting hop's top at 0.28 eV. The lowest hops that this calculation left to the potential are one from form B to form A, of 1.21 Å, with its top at 0.04 eV; one from form C to form A, in which 2 atoms move, but not in step, by 1.20 and 0.92 Å, at 0.04 eV; one from form D to form A, of 2.59 Å, at 0.25 eV. Those with no finished band include one from form B to form C, of 0.92 Å, whose roughly relaxed middle lies at 0.03 eV.", "The limiting hop has another hump, at 0.19 eV in the potential, which DFT didn't calculate, so the barrier may be higher.", "By the potential alone, on structures that it relaxed and with its size corrections, joining hops into one network in the ac plane takes no more than its own easiest path.", "Joining hops into one network in all three directions takes 0.21 eV, by a calculation that rests partly on structures which only the potential relaxed.", "In the supercell the potential has 0.23 eV for the saddle that limits its own easiest path, and on the same structures, with no atom moved, a second potential, PET-OMat, has 0.19 eV."]}, "run_times": {"this_property": ["The learned potential PET-MAD, relaxations and nudged elastic bands for an interstitial's hops, then single points of the smaller cell in PET-OMat (65 atoms, at least 35 paths, minima and saddles relaxed again with 257 atoms): 2.4 h on 16 vCPUs (Intel Xeon).", "The learned potential PET-MAD, finite-difference Hessian to precondition DFT's steps, 10 runs (65 atoms): 37 to 62 s each on 4 vCPUs (AMD EPYC), summing to 8.8 min.", "r²SCAN single point, 17 runs (65 atoms, 1 k-point, charged cell): 25 to 36 s each on 4 vCPUs (Intel Xeon), summing to 8.6 min.", "Together these used 40 vCPU-hours."]}}